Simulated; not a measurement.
{"material": "amorphous SiO₂/largely crystalline HfO₂ with an oxide layer of 75% Ac and 25% Ce", "family": "dipole layers between amorphous silica and largely crystalline hafnia", "design": {"dopant": "Ac", "codopant": "Ce", "share": 25}, "added_cations_1e14_per_cm2": {"Ac": 5.44, "Ce": 1.81}, "method": "Learned potentials made this structure. NEP89 quenched the two films, and PET-MAD relaxed them, and then, with every mass set to 25 u, melted the middle of the stack at 5000 K, held it at 3200 K for 4.5 ps, cooled it to 1400 K in 9 ps and then to 100 K, and relaxed it. r²SCAN at 500 eV (PAW, Γ point, dipole correction) then relaxed it for up to 12 steps, towards 0.12 eV/Å. Atoms tagged 0 stayed where the potentials put them, and those tagged 2 moved as one body. The undoped stacks' and crystalline oxides' values were calculated beforehand in the DFT code, with the same PAW files. A threshold shift is the vacuum step of a blank, which is the same stack with a layer of HfO₂, less this stack's.", "check_against_measurements": "This method missed its check: for six elements, differences between mean shifts were 0.32 V off, where 0.25 was allowed and predicting no change gives 0.44. That supports a large change's direction, and not its size. The other quantities are unchecked. No measured shift was compared for Ac. No measured shift was compared for Ce.", "limits": "There is no silicon channel, gate metal or fixed charge, and the layer was put at the interface by hand. The potentials have no explicit long-range electrostatics. PET-MAD's energies favour large dipoles more than r²SCAN's do, so it probably exaggerates differences between layers. The slab's free faces can set its gap. The melt's height is fixed by an assumed volume for each oxide, which the added thickness mostly repeats.", "note": "This is one small glass. Its step scatters from glass to glass by 0.6 to 1.2 V, depending on the layer, so only the mean of many is a prediction. A state's shares are as the DFT code divides it among the atoms, and another division would give other shares.", "zero_of_the_shifts": "The blank only adds HfO₂ to HfO₂, which should shift nothing, yet its vacuum step lies 0.26 ± 0.05 V from that of the stack with no layer, for an unknown cause. So the zero of these shifts is unsure by about that much, and those from the blank were mostly more negative than the measured ones.", "threshold_shift_of_all_cells_V": {"mean": -0.518, "standard_error": 0.067, "cells": 126, "mean_from_the_stack_with_no_layer": -0.249}, "r2SCAN": {"vacuum_step_hafnia_less_silica_eV": -0.885, "slab_gap_eV": 1.846, "highest_filled_state_shares": {"O": 0.89, "Si": 0.0, "Hf": 0.01, "Ce": 0.01, "Ac": 0.09}, "lowest_empty_state_shares": {"O": 0.05, "Si": 0.0, "Hf": 0.0, "Ce": 0.95, "Ac": 0.0}, "threshold_shift_V": -0.113, "largest_force_left_eV_per_angstrom": 0.39, "dopants": {"Ac": {"effective_coordination_number": 6.42, "oxygen_bond_angstrom": 2.575, "share_of_its_oxygens_on_Si": 0.27, "share_of_its_oxygens_on_Hf": 0.62}, "Ce": {"effective_coordination_number": 4.65, "oxygen_bond_angstrom": 2.202, "share_of_its_oxygens_on_Si": 0.0, "share_of_its_oxygens_on_Hf": 0.82}}, "Si_O_Si_bridges": 45, "oxygens_on_one_Si": 6, "O_O_bonds": 0}, "structure_from_the_learned_potentials": {"cell_angstrom": [10.5, 10.5, 30.0], "elements": "O O Si Si Si Si O Si O O O Si O O O O O O O O Si Si Si Si O O O O O O O Si O O O O O O Si O Si O O O Si Si Si Si O O Si Si Si O O O Si O O O O O O Si Si Si O O O O O O Hf O O O Hf O Hf O O Hf Hf O Hf O O O O Hf O Hf Hf O O O O O O O O O O O O O O O O Hf O O Hf Hf O Hf O O O O Hf Hf Hf O Hf Hf Hf Hf O O O O O O Hf O O O O Hf Hf O O Hf Ce O O O Ac O O O O Ac Ac O Ac O O Ac O Ac Ce O O", "tags": "010000111110011101010010010000100010011011011011111011111011000100110000112111222221222122211122112221212111111212222112121212211211222112112121111111111111111111111", "positions_angstrom": [[1.488, 1.186, 7.238], [3.306, 1.356, 10.104], [5.208, 3.607, 6.582], [2.001, 6.512, 8.802], [0.108, 1.765, 7.932], [2.524, 10.424, 7.012], [1.624, 1.587, 12.046], [8.31, 1.051, 12.45], [1.54, 9.913, 10.674], [0.71, 6.113, 14.969], [7.076, 2.131, 12.262], [10.142, 4.735, 8.232], [2.964, 9.984, 8.53], [8.966, 8.176, 10.663], [4.438, 9.504, 10.522], [9.683, 1.826, 12.889], [0.076, 7.246, 5.438], [8.675, 7.608, 13.408], [6.92, 10.474, 6.45], [4.949, 9.412, 13.229], [5.449, 0.636, 6.784], [6.545, 5.991, 6.723], [4.735, 5.683, 11.87], [3.738, 6.014, 6.446], [5.057, 3.62, 8.198], [6.649, 3.782, 10.193], [7.717, 6.801, 5.967], [5.443, 2.107, 6.105], [2.614, 6.814, 5.614], [1.752, 9.341, 6.08], [2.01, 7.275, 10.243], [5.653, 4.68, 9.261], [9.348, 0.839, 7.423], [1.266, 7.563, 7.806], [6.754, 9.275, 11.199], [9.539, 5.99, 7.411], [3.376, 6.123, 8.031], [5.375, 7.201, 11.894], [9.651, 4.668, 11.084], [9.103, 8.836, 6.553], [5.308, 8.821, 11.718], [0.561, 1.6, 9.52], [10.342, 3.314, 7.452], [7.905, 3.57, 15.173], [6.931, 3.673, 11.774], [9.23, 7.217, 6.367], [0.581, 2.658, 12.666], [3.47, 8.846, 13.853], [4.59, 5.316, 10.287], [9.204, 4.531, 9.547], [1.74, 1.016, 10.523], [4.172, 0.146, 9.409], [1.738, 8.458, 11.332], [8.396, 4.336, 12.089], [10.087, 6.106, 11.628], [0.42, 8.374, 12.331], [9.52, 7.555, 12.059], [7.96, 9.428, 8.647], [0.906, 3.446, 14.02], [8.65, 0.331, 10.999], [6.523, 4.466, 6.156], [3.907, 4.44, 6.019], [3.986, 0.092, 6.264], [8.069, 9.464, 10.293], [1.427, 7.761, 6.19], [8.323, 10.082, 7.221], [5.847, 4.617, 12.524], [3.418, 5.5, 12.692], [5.176, 6.732, 6.256], [1.083, 5.178, 8.842], [6.45, 5.825, 8.374], [5.37, 0.556, 8.403], [7.669, 1.857, 20.283], [2.359, 9.711, 14.612], [7.663, 4.371, 22.74], [4.127, 5.597, 18.881], [5.905, 9.796, 18.786], [9.644, 8.158, 20.15], [7.663, 8.152, 24.119], [0.668, 6.905, 22.537], [4.163, 4.377, 22.749], [5.914, 5.488, 23.023], [4.161, 8.155, 24.124], [7.362, 8.443, 19.131], [5.913, 0.244, 23.031], [0.663, 4.376, 22.749], [9.413, 1.606, 24.511], [0.151, 0.887, 18.549], [2.412, 1.611, 24.519], [4.163, 2.907, 24.143], [5.913, 1.608, 24.509], [0.146, 6.484, 16.832], [7.837, 6.944, 20.38], [3.573, 3.045, 19.094], [2.413, 9.303, 24.556], [2.413, 4.056, 24.562], [0.892, 3.25, 19.137], [2.274, 8.055, 19.861], [9.409, 4.051, 24.561], [0.666, 9.63, 22.739], [4.155, 1.658, 22.556], [5.966, 6.171, 20.831], [2.412, 6.861, 24.502], [5.975, 2.916, 20.329], [7.662, 1.653, 22.554], [8.066, 5.76, 18.796], [10.226, 4.22, 16.977], [9.451, 5.663, 20.928], [5.603, 5.95, 16.1], [9.492, 4.322, 19.186], [5.588, 9.645, 16.812], [4.151, 6.906, 22.538], [0.628, 2.25, 17.065], [0.665, 8.153, 24.124], [5.915, 9.299, 24.551], [2.413, 0.249, 23.036], [7.663, 9.626, 22.732], [4.681, 8.277, 19.12], [4.246, 0.576, 18.753], [4.161, 9.63, 22.739], [3.719, 1.975, 17.369], [0.663, 2.906, 24.143], [4.327, 1.722, 20.479], [9.414, 6.856, 24.491], [0.744, 7.047, 20.501], [9.413, 5.487, 23.023], [2.413, 5.493, 23.028], [4.054, 6.894, 20.372], [5.911, 0.35, 20.811], [5.916, 4.053, 24.562], [9.924, 1.34, 15.848], [2.378, 0.923, 20.88], [5.911, 6.859, 24.489], [0.665, 1.658, 22.556], [7.663, 2.904, 24.139], [2.363, 5.589, 20.826], [9.384, 0.423, 20.843], [9.412, 9.296, 24.549], [0.492, 5.868, 18.854], [0.497, 1.638, 20.443], [9.414, 0.243, 23.032], [0.475, 8.473, 17.021], [7.661, 6.9, 22.535], [2.34, 4.763, 18.602], [9.37, 4.728, 14.633], [2.176, 0.907, 16.766], [8.779, 6.432, 16.023], [2.272, 6.259, 17.123], [10.338, 9.672, 14.728], [2.914, 8.31, 12.413], [8.49, 9.475, 16.436], [0.35, 3.678, 11.423], [2.443, 3.546, 16.871], [7.427, 1.302, 15.977], [3.036, 5.285, 14.946], [8.079, 3.053, 18.515], [6.144, 4.587, 17.881], [3.896, 7.715, 14.934], [7.531, 0.582, 18.619], [2.994, 8.754, 17.241], [9.372, 2.973, 20.706], [6.718, 7.779, 15.32], [9.294, 9.59, 18.47], [5.36, 2.547, 16.508], [8.032, 0.122, 13.737]]}, "structure_after_r2SCAN": {"cell_angstrom": [10.5, 10.5, 30.0], "elements": "O O Si Si Si Si O Si O O O Si O O O O O O O O Si Si Si Si O O O O O O O Si O O O O O O Si O Si O O O Si Si Si Si O O Si Si Si O O O Si O O O O O O Si Si Si O O O O O O Hf O O O Hf O Hf O O Hf Hf O Hf O O O O Hf O Hf Hf O O O O O O O O O O O O O O O O Hf O O Hf Hf O Hf O O O O Hf Hf Hf O Hf Hf Hf Hf O O O O O O Hf O O O O Hf Hf O O Hf Ce O O O Ac O O O O Ac Ac O Ac O O Ac O Ac Ce O O", "tags": "010000111110011101010010010000100010011011011011111011111011000100110000112111222221222122211122112221212111111212222112121212211211222112112121111111111111111111111", "positions_angstrom": [[1.488, 1.186, 7.238], [3.326, 1.356, 10.115], [5.208, 3.607, 6.582], [2.001, 6.512, 8.802], [0.108, 1.765, 7.932], [2.524, 10.424, 7.012], [1.638, 1.764, 12.005], [8.212, 1.135, 12.362], [1.569, 9.966, 10.754], [0.882, 6.15, 14.752], [7.027, 2.283, 12.406], [10.142, 4.735, 8.232], [2.964, 9.984, 8.53], [9.362, 8.677, 10.658], [4.581, 9.5, 10.428], [9.668, 1.771, 12.739], [0.076, 7.246, 5.438], [8.783, 7.642, 13.223], [6.92, 10.474, 6.45], [5.116, 9.544, 13.084], [5.449, 0.636, 6.784], [6.545, 5.991, 6.723], [4.628, 5.719, 11.795], [3.738, 6.014, 6.446], [5.057, 3.62, 8.198], [6.625, 3.801, 10.222], [7.717, 6.801, 5.967], [5.443, 2.107, 6.105], [2.614, 6.814, 5.614], [1.752, 9.341, 6.08], [2.112, 7.32, 10.197], [5.653, 4.68, 9.261], [9.348, 0.839, 7.423], [1.266, 7.563, 7.806], [6.893, 9.005, 11.134], [9.539, 5.99, 7.411], [3.376, 6.123, 8.031], [5.381, 7.173, 11.863], [9.597, 4.734, 11.086], [9.103, 8.836, 6.553], [5.384, 8.782, 11.635], [0.569, 1.627, 9.524], [10.342, 3.314, 7.452], [8.052, 3.82, 15.13], [6.862, 3.784, 11.821], [9.23, 7.217, 6.367], [0.546, 2.654, 12.796], [3.621, 9.05, 13.719], [4.549, 5.328, 10.221], [9.264, 4.351, 9.553], [1.755, 1.068, 10.543], [4.172, 0.146, 9.409], [1.878, 8.477, 11.312], [8.304, 4.518, 12.064], [9.956, 6.278, 11.167], [0.656, 8.211, 12.364], [9.668, 7.677, 11.911], [7.96, 9.428, 8.647], [0.826, 3.105, 14.306], [8.309, 0.618, 10.806], [6.523, 4.466, 6.156], [3.907, 4.44, 6.019], [3.986, 0.092, 6.264], [8.096, 9.592, 10.256], [1.427, 7.761, 6.19], [8.323, 10.082, 7.221], [5.702, 4.656, 12.518], [3.271, 5.598, 12.553], [5.176, 6.732, 6.256], [1.083, 5.178, 8.842], [6.45, 5.825, 8.374], [5.37, 0.556, 8.403], [7.929, 2.1, 19.985], [2.463, 9.948, 14.322], [7.934, 4.629, 22.424], [4.408, 5.797, 18.556], [6.135, 10.041, 18.535], [9.932, 8.403, 19.767], [7.934, 8.41, 23.803], [0.939, 7.163, 22.221], [4.434, 4.634, 22.433], [6.184, 5.745, 22.707], [4.432, 8.413, 23.808], [7.611, 8.737, 18.905], [6.184, 0.501, 22.715], [0.934, 4.634, 22.433], [9.684, 1.864, 24.195], [0.464, 1.101, 18.24], [2.683, 1.869, 24.203], [4.434, 3.165, 23.827], [6.184, 1.866, 24.193], [0.412, 6.653, 16.596], [8.12, 7.204, 20.06], [3.784, 3.276, 18.854], [2.684, 9.561, 24.24], [2.684, 4.313, 24.246], [1.139, 3.484, 18.865], [2.546, 8.293, 19.567], [9.68, 4.309, 24.245], [0.937, 9.888, 22.423], [4.426, 1.916, 22.24], [6.248, 6.417, 20.522], [2.682, 7.118, 24.186], [6.224, 3.138, 20.04], [7.932, 1.911, 22.238], [8.361, 6.011, 18.516], [10.405, 4.444, 16.747], [9.73, 5.923, 20.642], [5.839, 6.093, 15.696], [9.76, 4.532, 18.934], [5.789, 9.994, 16.55], [4.422, 7.164, 22.222], [0.784, 2.492, 16.577], [0.936, 8.411, 23.808], [6.186, 9.557, 24.235], [2.684, 0.507, 22.72], [7.934, 9.884, 22.416], [4.939, 8.496, 18.795], [4.453, 0.812, 18.462], [4.432, 9.888, 22.423], [3.876, 2.231, 17.1], [0.934, 3.164, 23.827], [4.567, 1.956, 20.171], [9.685, 7.114, 24.175], [1.003, 7.305, 20.191], [9.684, 5.745, 22.707], [2.684, 5.751, 22.712], [4.354, 7.093, 20.032], [6.162, 0.578, 20.504], [6.187, 4.311, 24.246], [9.943, 1.307, 15.8], [2.634, 1.129, 20.592], [6.182, 7.117, 24.173], [0.936, 1.916, 22.24], [7.934, 3.162, 23.823], [2.64, 5.837, 20.523], [9.633, 0.656, 20.52], [9.683, 9.554, 24.233], [0.749, 6.072, 18.6], [0.761, 1.864, 20.106], [9.685, 0.501, 22.716], [0.634, 8.686, 16.739], [7.932, 7.157, 22.219], [2.592, 4.981, 18.373], [9.454, 5.043, 14.483], [2.367, 1.186, 16.402], [9.007, 6.659, 15.84], [2.495, 6.532, 16.907], [10.448, 9.785, 14.522], [3.146, 8.412, 12.284], [8.591, 9.552, 16.214], [0.276, 3.954, 11.848], [2.655, 3.824, 16.623], [7.47, 1.464, 15.729], [3.557, 5.518, 14.91], [8.33, 3.281, 18.285], [6.471, 4.794, 17.561], [4.065, 8.006, 14.861], [7.75, 0.837, 18.291], [3.136, 9.112, 17.066], [9.639, 3.2, 20.456], [6.881, 8.092, 15.061], [9.523, 9.897, 18.123], [5.447, 2.857, 16.184], [7.987, 0.091, 13.552]]}, "run_times": ["melt and quench of 2 cells with the learned potential PET-MAD, 64 runs (165 atoms): 2,107 to 7,137 s each on 4 vCPUs (AMD EPYC, Intel Xeon).", "r²SCAN relaxation, 128 runs (165 atoms): 450 to 18,720 s each on 16 vCPUs (AMD EPYC, Intel Xeon).", "HSE06 single point, 4 runs (165 atoms): 809 to 3,202 s each on 16 vCPUs (AMD EPYC, Intel Xeon)."]}